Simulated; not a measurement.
{"formula": "Rb2TcI4Br2", "space_group": "I4/mmm", "property": "Bader charges", "method": {"name": "r²SCAN+rVV10, with Bader's analysis of the density", "program": "our DFT code", "known_error": "In our tests on over 100 crystals, our DFT code's and VASP's mean charges of an element differed by 0.01 e in the median, and by about 0.3 e at most, in perchlorates, where our DFT code's match a calculation with all the electrons."}, "notes": ["A Bader charge is not an oxidation state: in a salt it's usually smaller, and in an alloy it also counts how the atoms share the space.", "Our own script averages the atoms' charges, and gives any maximum of the density on a bond between two like atoms of a non-metal or metalloid to those atoms.", "The values leave out spin–orbit coupling.", "The remaining notes are on the crystal's structure and ground state.", "Without a U, the gap in r²SCAN+rVV10 of a compound with moments on an open d shell can be several times too narrow.", "With spin–orbit coupling a gap in r²SCAN+rVV10 is usually too narrow, so it needn't be nearer the real one than the gap without.", "r²SCAN+rVV10 can choose the wrong magnetic order, or give one to a crystal that really has none."], "values": {"mean_charges_e": {"Rb": 0.85, "Tc": 1.17, "I": -0.45, "Br": -0.54}, "mean_basin_volumes_Å3": {"Rb": 29.6, "Tc": 15.1, "I": 45.8, "Br": 37.2}}, "structure": {"cell": {"a": 7.909, "c": 10.614}, "sites": [["Rb", "4d", 0, 0.5, 0.25], ["Tc", "2a", 0, 0, 0], ["I", "8h", 0.2452, 0.2452, 0], ["Br", "4e", 0, 0, 0.2367]], "relaxed_in": "r²SCAN+rVV10", "starting_structure": "a calculated one, made by putting other elements into a structure from the Materials Project or the Crystallography Open Database and relaxing it with the learned potential PET-OMat"}, "ground_state": {"method": "r²SCAN+rVV10", "program": "our DFT code", "energy_above_hull_meV_per_atom": 7, "magnetic_order": "antiferromagnetic"}, "run_times": {"this_property": ["Our DFT code, r²SCAN+rVV10 single point with Bader charges (18 atoms, 64 k-points, spin-polarised): 71 s on 16 vCPUs (Intel Xeon)."]}}